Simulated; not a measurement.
{"formula": "Ca2HfSe4", "space_group": "Pbam", "property": "Bader charges", "method": {"name": "r²SCAN+rVV10, with Bader's analysis of the density", "program": "our DFT code", "known_error": "In our tests on over 100 crystals, our DFT code's and VASP's mean charges of an element differed by 0.01 e in the median, and by about 0.3 e at most, in perchlorates, where our DFT code's match a calculation with all the electrons."}, "notes": ["Sites are numbered by element in the order of the structure's list, and are given only where an element's atoms differ by 0.05 e or more.", "A Bader charge is not an oxidation state: in a salt it's usually smaller, and in an alloy it also counts how the atoms share the space.", "Our own script averages the atoms' charges, and gives any maximum of the density on a bond between two like atoms of a non-metal or metalloid to those atoms.", "The values leave out spin–orbit coupling.", "The remaining notes are on the crystal's structure and ground state.", "The gap in r²SCAN+rVV10 is typically 20 to 30% too narrow, by our tests."], "structure": {"cell": {"a": 7.296, "b": 12.196, "c": 4.007}, "sites": [["Ca", "4g", 0.0981, 0.3173, 0], ["Hf", "2b", 0, 0, 0.5], ["Se", "4g", 0.239, 0.0463, 0], ["Se", "4h", 0.1182, 0.7955, 0.5]], "relaxed_in": "r²SCAN+rVV10", "starting_structure": "a calculated one from the Alexandria database"}, "values": {"mean_charges_e": {"Ca": 1.5, "Hf": 2.15, "Se": -1.29}, "charges_of_unlike_sites_e": {"Se1": -1.25, "Se2": -1.33}, "mean_basin_volumes_Å3": {"Ca": 14.1, "Hf": 13.4, "Se": 34.2}}, "ground_state": {"method": "r²SCAN+rVV10", "program": "our DFT code", "energy_above_hull_meV_per_atom": 53, "magnetic_order": "none"}, "run_times": {"this_property": ["Our DFT code, r²SCAN+rVV10 single point with Bader charges (14 atoms, 135 k-points): 15 s on 16 vCPUs (AMD EPYC)."]}}